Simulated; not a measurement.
{"material": "amorphous SiO₂/largely crystalline HfO₂ with an oxide layer of 50% Ge and 50% Ho", "family": "dipole layers between amorphous silica and largely crystalline hafnia", "design": {"dopant": "Ho", "codopant": "Ge", "share": 50}, "added_cations_1e14_per_cm2": {"Ge": 3.63, "Ho": 3.63}, "method": "Learned potentials made this structure. NEP89 quenched the two films, and PET-MAD relaxed them, and then, with every mass set to 25 u, melted the middle of the stack at 5000 K, held it at 3200 K for 4.5 ps, cooled it to 1400 K in 9 ps and then to 100 K, and relaxed it. r²SCAN in our DFT code at 500 eV (PAW, Γ point, dipole correction) then relaxed it for up to 12 steps, towards 0.12 eV/Å. Atoms tagged 0 stayed where the potentials put them, and those tagged 2 moved as one body. The undoped stacks' and crystalline oxides' values were calculated beforehand in our DFT code, with the same PAW files. A threshold shift is the vacuum step of a blank, which is the same stack with a layer of HfO₂, less this stack's. The learned potential is poor for open 4f shells, so it melted Y in place of Ho, and only the DFT relaxation tells the two apart. There Ho is trivalent, with its 4f electrons held in the core, so their levels are left out of the gap.", "check_against_measurements": "This method missed its check: for six elements, differences between mean shifts were 0.32 V off, where 0.25 was allowed and predicting no change gives 0.44. That supports a large change's direction, and not its size. The other quantities are unchecked. No measured shift was compared for Ge. No measured shift was compared for Ho.", "limits": "There is no silicon channel, gate metal or fixed charge, and the layer was put at the interface by hand. The potentials have no explicit long-range electrostatics. PET-MAD's energies favour large dipoles more than r²SCAN's do, so it probably exaggerates differences between layers. The slab's free faces can set its gap. The melt's height is fixed by an assumed volume for each oxide, which the added thickness mostly repeats.", "note": "This is one small glass. Its step scatters from glass to glass by 0.6 to 1.2 V, depending on the layer, so only the mean of many is a prediction. A state's shares are as our DFT code divides it among the atoms, and another division would give other shares.", "caution": "Some of these results are doubtful; see the notes after them.", "zero_of_the_shifts": "The blank only adds HfO₂ to HfO₂, which should shift nothing, yet its vacuum step lies 0.26 ± 0.05 V from that of the stack with no layer, for an unknown cause. So the zero of these shifts is unsure by about that much, and those from the blank were mostly more negative than the measured ones. This layer's mean shift is negative from the blank and positive from the stack with no layer, so the calculation doesn't show which way it moves a threshold.", "threshold_shift_of_all_cells_V": {"mean": -0.225, "standard_error": 0.069, "cells": 126, "mean_from_the_stack_with_no_layer": 0.033}, "r2SCAN": {"vacuum_step_hafnia_less_silica_eV": -0.595, "slab_gap_eV": 3.935, "highest_filled_state_shares": {"Si": 0.0, "O": 0.95, "Hf": 0.05, "Ge": 0.0, "Ho": 0.0}, "lowest_empty_state_shares": {"Si": 0.04, "O": 0.61, "Hf": 0.04, "Ge": 0.22, "Ho": 0.08}, "threshold_shift_V": -1.426, "largest_force_left_eV_per_angstrom": 0.087, "dopants": {"Ge": {"effective_coordination_number": 4.26, "oxygen_bond_angstrom": 1.787, "share_of_its_oxygens_on_Si": 0.36, "share_of_its_oxygens_on_Hf": 0.36}, "Ho": {"effective_coordination_number": 4.84, "oxygen_bond_angstrom": 2.251, "share_of_its_oxygens_on_Si": 0.7, "share_of_its_oxygens_on_Hf": 0.2}}, "Si_O_Si_bridges": 41, "oxygens_on_one_Si": 14, "O_O_bonds": 0}, "structure_from_the_learned_potentials": {"cell_angstrom": [10.5, 10.5, 29.0], "elements": "Si O O Si O O Si O O O O O O O O O O O Si Si O Si O O O O Si Si O O Si O O Si Si O Si O Si Si O O O O Si Si O O O O O O O Si Si O O O Si Si Si O O Si O O O Si O O O Si O Hf Hf O Hf O O O Hf O O Hf O O O O O O Hf Hf Hf O O O O Hf O Hf Hf O O Hf Hf O O Hf O Hf Hf O Hf O Hf O Hf O O O O O Hf O O Hf O O O Hf O O O O O O O O O O O Hf O Hf O Ge O O Ge Ho O O Ho Ho O O O O O O Ge O O Ge O Ho", "tags": "1101100101110010011011110110010001000101000001111001001000110110100010101112221221122122211212112222111212211222211211112211221211212112212211121111111111111111111111", "positions_angstrom": [[5.303, 9.63, 10.933], [3.36, 6.707, 9.779], [6.627, 9.704, 5.382], [9.973, 3.553, 14.57], [7.605, 6.138, 12.289], [6.718, 4.893, 7.576], [4.509, 2.993, 8.289], [5.891, 2.92, 9.144], [7.6, 8.615, 7.674], [10.076, 0.477, 12.138], [5.325, 5.651, 11.101], [8.036, 0.924, 13.958], [5.556, 5.339, 5.238], [1.045, 4.351, 5.899], [4.096, 9.941, 9.91], [8.348, 3.036, 8.239], [1.243, 9.675, 5.513], [7.596, 4.719, 10.108], [2.914, 7.526, 13.885], [0.204, 8.68, 6.289], [4.999, 8.127, 11.416], [9.434, 0.65, 14.855], [0.433, 7.469, 10.325], [1.294, 7.826, 13.673], [4.457, 6.346, 7.358], [8.547, 3.784, 13.83], [4.159, 6.776, 11.178], [7.862, 9.688, 6.458], [9.864, 2.401, 6.202], [0.393, 4.441, 10.589], [4.021, 10.445, 8.398], [7.293, 3.114, 5.791], [2.915, 6.08, 5.265], [0.56, 3.042, 9.844], [3.371, 5.82, 8.421], [4.822, 3.277, 6.709], [7.117, 3.914, 8.819], [9.053, 9.2, 9.825], [1.555, 5.878, 6.155], [6.907, 5.956, 10.864], [3.652, 4.265, 8.838], [3.831, 10.454, 5.278], [1.917, 5.953, 7.736], [3.85, 1.557, 8.488], [6.113, 4.17, 6.237], [0.469, 0.877, 10.889], [6.674, 9.768, 9.991], [2.989, 6.575, 15.155], [5.705, 0.071, 12.139], [1.891, 1.73, 6.131], [5.171, 9.845, 7.417], [1.598, 2.064, 10.734], [8.015, 0.734, 6.947], [0.844, 2.901, 6.635], [10.446, 8.159, 14.558], [9.223, 9.119, 5.781], [2.683, 10.059, 7.563], [0.941, 3.118, 8.249], [0.152, 8.816, 9.521], [7.635, 8.637, 9.282], [2.395, 0.167, 6.076], [3.065, 6.638, 12.4], [10.15, 9.726, 14.523], [8.362, 2.306, 6.768], [1.001, 10.07, 10.101], [4.749, 7.971, 5.359], [0.517, 7.113, 5.897], [4.431, 6.442, 5.744], [7.187, 7.221, 9.88], [0.293, 8.938, 7.896], [9.846, 1.849, 10.034], [5.069, 9.499, 5.818], [7.391, 6.194, 15.176], [6.69, 2.154, 19.618], [9.255, 0.401, 18.345], [3.853, 9.135, 21.942], [4.97, 7.386, 22.231], [6.335, 0.384, 23.703], [10.488, 7.393, 20.019], [3.851, 5.64, 21.943], [4.968, 0.385, 22.228], [0.161, 2.178, 18.179], [7.763, 0.347, 19.813], [7.634, 9.129, 23.332], [3.853, 2.137, 21.941], [3.989, 3.656, 16.256], [9.103, 5.632, 21.943], [6.379, 2.129, 21.745], [8.778, 0.379, 23.754], [2.696, 5.696, 17.927], [9.428, 7.536, 18.246], [2.385, 9.134, 23.336], [1.394, 5.635, 19.66], [3.529, 3.887, 23.755], [0.055, 5.62, 18.092], [5.244, 3.852, 20.063], [8.778, 3.878, 23.752], [4.968, 3.888, 22.229], [8.783, 7.381, 23.76], [7.63, 2.129, 23.329], [4.02, 0.244, 18.306], [8.132, 9.095, 18.044], [2.568, 0.298, 19.883], [2.382, 2.136, 23.331], [4.023, 7.375, 18.498], [1.086, 3.886, 23.705], [9.104, 9.129, 21.942], [1.437, 9.147, 19.644], [5.537, 1.931, 14.313], [10.222, 7.381, 22.234], [10.218, 3.881, 22.229], [1.133, 9.124, 21.752], [7.633, 5.63, 23.332], [2.853, 9.066, 18.048], [6.73, 9.066, 19.565], [3.534, 7.388, 23.762], [1.517, 2.067, 19.646], [9.029, 0.563, 16.371], [7.824, 3.948, 19.905], [5.262, 0.44, 19.936], [6.381, 9.127, 21.748], [6.341, 7.381, 23.705], [3.981, 3.926, 18.321], [2.509, 3.935, 19.793], [6.336, 3.884, 23.703], [2.382, 5.636, 23.335], [0.033, 0.377, 20.083], [1.129, 2.129, 21.747], [8.149, 2.189, 18.199], [9.356, 3.771, 18.492], [6.38, 5.631, 21.747], [3.011, 2.05, 18.216], [1.131, 5.63, 21.749], [0.016, 3.935, 20.127], [9.524, 4.089, 16.131], [3.528, 0.387, 23.753], [9.102, 2.128, 21.939], [5.341, 8.972, 18.122], [1.091, 7.38, 23.71], [1.087, 0.386, 23.704], [0.11, 9.173, 18.138], [6.622, 5.578, 19.619], [5.278, 7.36, 20.121], [10.218, 0.38, 22.23], [6.944, 8.602, 13.894], [5.158, 2.375, 16.075], [5.23, 5.681, 18.154], [6.824, 3.376, 15.632], [7.719, 7.118, 13.73], [8.02, 0.794, 11.475], [5.552, 2.455, 17.925], [10.377, 1.988, 14.607], [1.36, 5.61, 16.097], [0.552, 6.095, 11.926], [4.689, 0.635, 16.308], [9.467, 7.32, 13.52], [3.786, 8.836, 13.924], [7.929, 5.309, 17.727], [7.082, 2.56, 12.061], [10.418, 7.388, 15.995], [7.157, 2.581, 13.788], [2.56, 7.346, 19.912], [0.582, 4.631, 14.122], [7.805, 4.775, 16.057], [7.834, 7.219, 19.603], [5.44, 10.092, 14.307]]}, "structure_after_r2SCAN": {"cell_angstrom": [10.5, 10.5, 29.0], "elements": "Si O O Si O O Si O O O O O O O O O O O Si Si O Si O O O O Si Si O O Si O O Si Si O Si O Si Si O O O O Si Si O O O O O O O Si Si O O O Si Si Si O O Si O O O Si O O O Si O Hf Hf O Hf O O O Hf O O Hf O O O O O O Hf Hf Hf O O O O Hf O Hf Hf O O Hf Hf O O Hf O Hf Hf O Hf O Hf O Hf O O O O O Hf O O Hf O O O Hf O O O O O O O O O O O Hf O Hf O Ge O O Ge Ho O O Ho Ho O O O O O O Ge O O Ge O Ho", "tags": "1101100101110010011011110110010001000101000001111001001000110110100010101112221221122122211212112222111212211222211211112211221211212112212211121111111111111111111111", "positions_angstrom": [[5.408, 9.673, 10.881], [3.409, 6.712, 9.774], [6.627, 9.704, 5.382], [10.388, 3.596, 14.304], [7.697, 6.128, 12.274], [6.718, 4.893, 7.576], [4.509, 2.993, 8.289], [5.885, 2.938, 9.152], [7.6, 8.615, 7.674], [10.202, 0.44, 12.084], [5.461, 5.654, 10.984], [8.342, 1.018, 13.824], [5.556, 5.339, 5.238], [1.045, 4.351, 5.899], [4.149, 9.963, 9.913], [8.348, 3.036, 8.239], [1.243, 9.675, 5.513], [7.7, 4.72, 10.06], [3.215, 7.606, 13.796], [0.204, 8.68, 6.289], [5.169, 8.141, 11.306], [9.801, 0.718, 14.606], [0.566, 7.522, 10.319], [1.6, 7.88, 13.554], [4.457, 6.346, 7.358], [8.966, 3.841, 13.575], [4.327, 6.792, 11.1], [7.862, 9.688, 6.458], [9.864, 2.401, 6.202], [0.504, 4.488, 10.57], [4.021, 10.445, 8.398], [7.293, 3.114, 5.791], [2.915, 6.08, 5.265], [0.617, 3.077, 9.85], [3.371, 5.82, 8.421], [4.822, 3.277, 6.709], [7.117, 3.914, 8.819], [9.135, 9.244, 9.824], [1.555, 5.878, 6.155], [7.052, 5.962, 10.828], [3.652, 4.265, 8.838], [3.831, 10.454, 5.278], [1.917, 5.953, 7.736], [3.85, 1.557, 8.488], [6.113, 4.17, 6.237], [0.574, 0.898, 10.849], [6.756, 9.809, 9.922], [3.328, 6.687, 15.08], [5.856, 0.121, 12.064], [1.891, 1.73, 6.131], [5.171, 9.845, 7.417], [1.676, 2.103, 10.715], [8.015, 0.734, 6.947], [0.844, 2.901, 6.635], [10.738, 8.176, 14.4], [9.223, 9.119, 5.781], [2.683, 10.059, 7.563], [0.941, 3.118, 8.249], [0.231, 8.851, 9.52], [7.726, 8.663, 9.273], [2.395, 0.167, 6.076], [3.305, 6.648, 12.363], [10.417, 9.726, 14.361], [8.362, 2.306, 6.768], [1.103, 10.123, 10.015], [4.749, 7.971, 5.359], [0.517, 7.113, 5.897], [4.431, 6.442, 5.744], [7.351, 7.238, 9.874], [0.293, 8.938, 7.896], [9.918, 1.877, 10.042], [5.069, 9.499, 5.818], [7.826, 6.343, 15.11], [7.184, 2.195, 19.374], [9.754, 0.45, 18.103], [4.395, 9.173, 21.703], [5.513, 7.425, 21.992], [6.878, 0.422, 23.464], [11.008, 7.439, 19.766], [4.394, 5.678, 21.703], [5.51, 0.424, 21.989], [0.671, 2.244, 17.939], [8.271, 0.382, 19.567], [8.176, 9.167, 23.092], [4.395, 2.176, 21.701], [4.329, 3.705, 16.052], [9.646, 5.671, 21.704], [6.922, 2.168, 21.506], [9.32, 0.418, 23.514], [3.152, 5.722, 17.703], [9.922, 7.594, 17.991], [2.928, 9.172, 23.096], [1.887, 5.678, 19.43], [4.071, 3.926, 23.516], [0.522, 5.645, 17.86], [5.761, 3.884, 19.816], [9.32, 3.916, 23.513], [5.51, 3.927, 21.989], [9.325, 7.42, 23.52], [8.173, 2.167, 23.09], [4.486, 0.251, 18.12], [8.626, 9.148, 17.778], [3.068, 0.315, 19.671], [2.925, 2.174, 23.092], [4.516, 7.406, 18.266], [1.629, 3.924, 23.465], [9.647, 9.167, 21.703], [1.931, 9.172, 19.404], [5.89, 1.968, 14.17], [10.764, 7.419, 21.995], [10.76, 3.919, 21.99], [1.676, 9.163, 21.512], [8.176, 5.668, 23.092], [3.328, 9.082, 17.817], [7.241, 9.104, 19.314], [4.077, 7.426, 23.522], [2.017, 2.108, 19.419], [9.505, 0.703, 16.15], [8.336, 3.986, 19.706], [5.779, 0.489, 19.701], [6.924, 9.166, 21.508], [6.883, 7.42, 23.466], [4.454, 3.984, 18.118], [3.019, 3.987, 19.589], [6.879, 3.922, 23.464], [2.925, 5.675, 23.095], [0.548, 0.422, 19.834], [1.672, 2.168, 21.508], [8.641, 2.236, 17.982], [9.841, 3.81, 18.286], [6.923, 5.67, 21.507], [3.526, 2.084, 18.043], [1.673, 5.668, 21.51], [0.537, 3.97, 19.894], [9.965, 4.128, 15.874], [4.071, 0.426, 23.514], [9.645, 2.167, 21.7], [5.83, 9.015, 17.884], [1.634, 7.419, 23.471], [1.63, 0.424, 23.465], [0.61, 9.222, 17.881], [7.126, 5.615, 19.379], [5.802, 7.4, 19.872], [10.761, 0.418, 21.99], [7.286, 8.714, 13.706], [5.486, 2.416, 15.879], [5.709, 5.719, 17.92], [7.192, 3.531, 15.348], [8.017, 7.199, 13.602], [8.152, 0.793, 11.41], [6.049, 2.536, 17.643], [10.782, 2.027, 14.302], [1.759, 5.586, 15.928], [0.855, 6.125, 11.875], [5.022, 0.67, 16.124], [9.775, 7.327, 13.336], [4.09, 8.911, 13.786], [8.382, 5.283, 17.522], [7.323, 2.613, 11.93], [10.748, 7.371, 15.816], [7.502, 2.691, 13.646], [3.08, 7.374, 19.69], [1.006, 4.69, 13.892], [8.258, 4.837, 15.84], [8.338, 7.256, 19.33], [5.748, 10.151, 14.205]]}, "notes_on_the_results": {"known_limit": "Where our DFT code holds a lanthanide's 4f shell in the core, it uses pslibrary's PAW files with an added f projector. That projector was set by agreement with VASP, so a repeat in VASP isn't wholly independent. "}, "run_times": ["melt and quench of 2 cells with the learned potential PET-MAD, 64 runs (166 atoms): 2,345 to 5,804 s each on 4 vCPUs (AMD EPYC, Intel Xeon).", "r²SCAN relaxation in our DFT code, 127 runs (166 atoms): 104 to 1,293 s each on 16 vCPUs (AMD EPYC, Intel Xeon).", "HSE06 single point in our DFT code, 4 runs (166 atoms): 643 to 992 s each on 16 vCPUs (AMD EPYC)."]}